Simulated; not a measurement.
{"formula": "Sc6Mn2Zn", "space_group": "Immm", "property": "plasma frequency and Fermi velocity", "method": {"name": "r²SCAN", "program": "The DFT code and BoltzTraP2 26.3.1", "known_error": "In our tests on 28 metals, its plasma frequencies missed the measured ones by 13% in the median and were mostly too high, most of all in the magnets Fe and FeSn, at 1.7 and 2.6 times the measured."}, "notes": ["BoltzTraP2 interpolated the bands from 1728 irreducible k-points. The sums over the Fermi surface are at 300 K, without spin–orbit coupling. The plasma frequency is Drude's, unscreened. All electrons are taken to have one mean free path λ, which isn't calculated. Correlations that make electrons heavier are left out.", "These are the figures of the magnetic order that is given, and can change much with that order.", "The remaining notes are on the crystal's structure and ground state.", "r²SCAN can give a metal moments that are too large, or that the real one lacks, and can choose the wrong order."], "structure": {"cell": {"a": 8.852, "b": 9.251, "c": 9.234}, "sites": [["Sc", "8l", 0, 0.2142, 0.1747], ["Sc", "8m", 0.3045, 0, 0.2504], ["Sc", "8n", 0.3229, 0.2706, 0], ["Mn", "4e", 0.1454, 0, 0], ["Mn", "4i", 0, 0, 0.3664], ["Zn", "2b", 0, 0.5, 0.5], ["Zn", "2d", 0.5, 0, 0.5]], "relaxed_in": "r²SCAN", "starting_structure": "a calculated one from the Alexandria database"}, "values": {"plasma_frequency_eV": 1.4, "rms_fermi_velocity_1e5_m_per_s": 1.32, "resistivity_times_mean_free_path_1e-16_ohm_m2": 36.7, "lowest_plasma_frequency_eV": 1.27, "highest_plasma_frequency_eV": 1.52, "resistivity_times_mean_free_path_along_best_axis_1e-16_ohm_m2": 32.0, "resistivity_times_mean_free_path_along_worst_axis_1e-16_ohm_m2": 41.4, "spin_polarisation_of_current_percent": 36}, "ground_state": {"method": "r²SCAN", "program": "dft", "energy_above_hull_meV_per_atom": 77, "magnetic_order": "ferromagnetic"}, "notes_on_the_results": {"notes": ["The plasma frequency is 1.52 eV along b, 1.40 along c and 1.27 along a, with a root mean square of 1.40.", "The resistivity times λ is 32.0 × 10⁻¹⁶ Ω m² along b, 37.8 along c and 41.4 along a, with a harmonic mean of 36.7.", "The mean plasma frequency is 1.16 eV for the majority spin and 0.79 eV for the minority spin, which add in squares. In these sums the two spins have 0.43 and 0.48 states per eV and atom, with root-mean-square velocities of 1.58 and 1.02 × 10⁵ m/s. With one relaxation time, the current's spin polarisation is 36%, in favour of the majority spin."]}, "run_times": {"this_property": ["r²SCAN single point with band energies, 13 runs (18 atoms, 256 k-points, spin-polarised): from 59 s (bands at 338 k-points) to 5.5 min (bands at 432 k-points) on 16 vCPUs, summing to 26 min.", "BoltzTraP2, band interpolation and Boltzmann transport, 5 runs (18 atoms): from 6 s (25 bands, 102 irreducible k-points) to 34 s (25 bands, 1,728 irreducible k-points) on 4 vCPUs (Intel Xeon), summing to 65 s.", "Together these used 7.1 vCPU-hours."]}}